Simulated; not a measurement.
{"formula": "C10H20I2N2O2Si2", "space_group": "P2_1/c", "property": "relaxed structure and formation energy", "method": {"name": "r²SCAN+rVV10", "program": "dft", "known_error": "On molecular and organic crystals with hydrogen in our tests, none with a Hubbard U, it put 14 formation energies 0.1 eV per atom below their measured enthalpies, and made volumes 5% too small, on average. Its competing phases and elements may have used any of our builds. Put on one zero, their energies agreed within 0.13 meV per atom in nine of ten, but about one magnetic run in fifty ended in another state."}, "notes": ["The values with spin–orbit coupling rest on a further run, with no atom moved. All the others leave it out.", "The hull is built from a list of measured and predicted phases of these elements, in the same method. Most of those were relaxed by a learned potential and then loosely by DFT, which in a few left the potential's cell as it was.", "The formation energy leaves out zero-point energy, which matters with so much hydrogen.", "The cohesive energy is relative to free atoms, and not to free molecules.", "An organic compound can lie far above the hull and still keep, since its bonds change only over high barriers.", "The groups are judged by their atoms' distances, and leave out bonds to metals.", "A label such as H1 counts that element's sites, in the structure's order.", "Our list of phases has no other structure of this formula, so none was compared.", "In a crystal of molecules, the gap in r²SCAN+rVV10 was typically 35 to 45% narrower than by G₀W₀ in our tests.", "With spin–orbit coupling a gap in r²SCAN+rVV10 is usually too narrow, so it needn't be nearer the real one than the gap without."], "structure": {"cell": {"a": 7.23, "b": 9.778, "c": 12.017, "beta": 103.15}, "sites": [["N", "4e", 0.0217, 0.1355, 0.0333], ["H", "4e", 0.0638, 0.7081, 0.8714], ["H", "4e", 0.0255, 0.1517, 0.5109], ["H", "4e", 0.1971, 0.6567, 0.6127], ["H", "4e", 0.2238, 0.2126, 0.3593], ["H", "4e", 0.269, 0.6098, 0.486], ["H", "4e", 0.4007, 0.1577, 0.8799], ["H", "4e", 0.4263, 0.7188, 0.9086], ["H", "4e", 0.4239, 0.0766, 0.5428], ["H", "4e", 0.4595, 0.1707, 0.352], ["H", "4e", 0.425, 0.5743, 0.8193], ["Si", "4e", 0.2949, 0.2186, 0.6762], ["C", "4e", 0.0459, 0.2256, 0.5809], ["C", "4e", 0.1606, 0.5934, 0.5354], ["C", "4e", 0.1657, 0.0531, 0.0687], ["C", "4e", 0.3496, 0.2496, 0.3326], ["C", "4e", 0.4852, 0.1396, 0.6169], ["O", "4e", 0.3173, 0.0998, 0.1335], ["I", "4e", 0.16, 0.5618, 0.2217]], "relaxed_in": "r²SCAN+rVV10", "before_relaxation": {"source": "a measured one from the Crystallography Open Database", "space_group": "P2_1/c", "cell": {"a": 7.357, "b": 9.786, "c": 12.139, "beta": 101.67}, "sites": [["N", "4e", 0.0249, 0.1343, 0.0345], ["H", "4e", 0.0384, 0.7038, 0.8725], ["H", "4e", 0.0438, 0.1573, 0.5201], ["H", "4e", 0.1842, 0.6533, 0.5994], ["H", "4e", 0.2271, 0.2155, 0.346], ["H", "4e", 0.2514, 0.6131, 0.4862], ["H", "4e", 0.3829, 0.168, 0.8624], ["H", "4e", 0.4296, 0.7164, 0.903], ["H", "4e", 0.4323, 0.0956, 0.5455], ["H", "4e", 0.438, 0.1764, 0.3453], ["H", "4e", 0.4462, 0.5827, 0.8297], ["Si", "4e", 0.2976, 0.2276, 0.6706], ["C", "4e", 0.054, 0.2257, 0.5812], ["C", "4e", 0.1554, 0.5957, 0.5311], ["C", "4e", 0.1627, 0.051, 0.065], ["C", "4e", 0.3415, 0.246, 0.324], ["C", "4e", 0.4855, 0.146, 0.6142], ["O", "4e", 0.3148, 0.0948, 0.1265], ["I", "4e", 0.1613, 0.5668, 0.2191]]}}, "values": {"formation_energy_eV_per_atom": -0.305, "energy_above_hull_meV_per_atom": 227, "cohesive_energy_eV_per_atom": 4.3, "band_gap_eV": 3.58, "gap_is_direct": true, "least_direct_gap_eV": 3.58, "density_g_per_cm3": 2.05, "volume_Å3_per_atom": 10.89, "magnetic_order": "none", "formation_energy_with_spin_orbit_eV_per_atom": -0.303, "band_gap_with_spin_orbit_eV": 3.34, "least_direct_gap_with_spin_orbit_eV": 3.34, "covalent_groups_of_non_metals_per_formula_unit": {"C10H20N2O2Si2": 1}, "dimensions_of_bonding": 0, "is_polar": false, "nearest_neighbours_Å": {"H–C": 1.09, "C–O": 1.28, "N–C": 1.31, "Si–C": 1.86, "H–I": 2.95}, "neighbours": {"N": "3 C (1 at 1.31, 1 at 1.45 and 1 at 1.47 Å)", "H1, H2, H3, H4, H5, H6, H7, H8, H9 and H10": "1 C at 1.09 to 1.10 Å", "Si": "3 C (2 at 1.86 and 1 at 1.90 Å) and 1 O at 1.87 Å [SiC₃O, with angles of 86 to 124°]", "C1": "2 H at 1.09 Å (108° apart), 1 N at 1.47 Å and 1 Si at 1.90 Å (N–C–Si 106°)", "C2": "2 H at 1.10 Å (108° apart), 1 N at 1.45 Å and 1 C at 1.49 Å (N–C–C 113°)", "C3": "1 O at 1.28 Å, 1 N at 1.31 Å (O–C–N 119°) and 1 C at 1.49 Å", "C4 and C5": "3 H at 1.09 Å and 1 Si at 1.86 Å", "O": "1 C at 1.28 Å and 1 Si at 1.87 Å (C–O–Si 113°)", "I": "1 H at 2.95 Å"}, "lowest_mixture_of_other_formulas": [{"formula": "CH4", "space_group": "I-43m", "share_of_atoms": 0.526, "formation_energy_eV_per_atom": -0.258, "structure_is_from": "the Materials Project"}, {"formula": "NH4I", "space_group": "P4/nmm", "share_of_atoms": 0.158, "formation_energy_eV_per_atom": -0.499, "structure_is_from": "the Materials Project"}, {"formula": "C", "share_of_atoms": 0.158}, {"formula": "Si2ON2", "space_group": "Cmc2_1", "share_of_atoms": 0.066, "formation_energy_eV_per_atom": -1.873, "structure_is_from": "the Materials Project"}, {"formula": "SiO2", "space_group": "P3_221", "share_of_atoms": 0.059, "formation_energy_eV_per_atom": -3.055, "structure_is_from": "the Materials Project"}, {"formula": "SiI4", "space_group": "Pa-3", "share_of_atoms": 0.033, "formation_energy_eV_per_atom": -0.4, "structure_is_from": "the Materials Project"}], "energy_above_that_mixture_meV_per_atom": 227}, "measured": ["Measured at 120 K: a = 7.357 Å, b = 9.786 Å, c = 12.139 Å and β = 101.67° (Muhammad et al., Organometallics, 2011; COD 4063773). The relaxed volume is 3.3% smaller. In the measured cell, the relaxed fractional coordinates put every atom but H within 0.12 Å of its measured place, and every H within 0.25 Å. A measured place of H is often rough, above all where it was found with X-rays, which hardly see H and put it too near the atom that it is bonded to."], "notes_on_the_results": {"notes": ["DFT reaches this structure both by itself and after a learned potential has taken the relaxation's first steps. No distortion of lower symmetry was looked for, except any that an order of spins or orbitals brings, so the crystal may be unstable against one.", "The strongest bonds, judged by their lengths, form separate H₂₀Si₂C₁₀O₂N₂ groups and single I atoms, and the shortest contact between those is H–H at 2.24 Å. That joins two of one kind of part, and not parts of different kinds. Between atoms other than H it is Si–I at 3.00 Å.", "The formation energy is relative to N₂ molecules, H₂ molecules, diamond Si, graphite, O₂ molecules and solid I₂.", "No moments survive from a start with parallel spins.", "The band gap is direct, at a point near k = (0.21, 0.39, −0.28). The valence bands are as high at a point near k = (0.21, 0.06, −0.39), to within 0.01 eV. The conduction bands are as low at the zone-boundary point k = (0.5, 0.5, −0.5), to within 0.01 eV. Here k is in the reciprocal axes of the conventional cell."]}, "run_times": {"relaxation_and_ground_state": ["The learned potential PET-MAD, first guess at the structure, which DFT may not use (76 atoms): 46 s on 4 vCPUs (AMD EPYC).", "r²SCAN+rVV10 single point, 3 runs (76 atoms, 12 k-points): from 6 s to 40 s (spin-polarised) on 16 vCPUs, summing to 60 s.", "r²SCAN+rVV10 relaxation, 5 runs (76 atoms): from 13 s (12 k-points, 2 steps) to 98 s (12 k-points, 15 steps) on 16 vCPUs, summing to 3.6 min.", "r²SCAN+rVV10 single point with band energies, 2 runs (76 atoms, 12 k-points): 41 s (bands at 61 k-points) and 69 s (bands at 51 k-points) on 16 vCPUs.", "r²SCAN+rVV10+SOC single point with band energies, 2 runs (76 atoms, 12 k-points): 26 s (bands at 13 k-points) and 45 s (with a search for the band edges over many further k-points) on 16 vCPUs (AMD EPYC).", "Together these used 2.1 vCPU-hours."]}}